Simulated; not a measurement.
{"formula": "TaW14Mo", "space_group": "Cmmm", "property": "Bader charges", "method": {"name": "r²SCAN, with Bader's analysis of the density", "program": "our DFT code", "known_error": "In our tests on over 100 crystals, our DFT code's and VASP's mean charges of an element differed by 0.01 e in the median, and by about 0.3 e at most, in perchlorates, where our DFT code's match a calculation with all the electrons."}, "notes": ["Sites are numbered by element in the order of the structure's list, and are given only where an element's atoms differ by 0.05 e or more.", "A Bader charge is not an oxidation state: in a salt it's usually smaller, and in an alloy it also counts how the atoms share the space.", "Our own script averages the atoms' charges, and gives any maximum of the density on a bond between two like atoms of a non-metal or metalloid to those atoms.", "Electrons between the atoms, as in an electride, count as an atom's unless the density has a maximum there.", "The values leave out spin–orbit coupling."], "values": {"mean_charges_e": {"Ta": 0.8, "W": -0.07, "Mo": 0.13}, "charges_of_unlike_sites_e": {"W1": 0.02, "W2": -0.01, "W3": -0.18, "W4": -0.01, "W5": -0.05, "W6": -0.09}, "mean_basin_volumes_Å3": {"Ta": 13.8, "W": 16.2, "Mo": 15.0}}, "structure": {"cell": {"a": 6.347, "b": 8.978, "c": 8.981}, "sites": [["Ta", "2a", 0, 0, 0], ["W", "2c", 0.5, 0, 0.5], ["W", "2d", 0, 0, 0.5], ["W", "4e", 0.25, 0.25, 0], ["W", "4f", 0.25, 0.25, 0.5], ["W", "8n", 0, 0.2495, 0.2505], ["W", "8o", 0.2513, 0, 0.2519], ["Mo", "2b", 0.5, 0, 0]], "relaxed_in": "r²SCAN", "starting_structure": "a calculated one from the Alexandria database"}, "ground_state": {"method": "r²SCAN", "program": "our DFT code", "energy_above_hull_meV_per_atom": 4, "magnetic_order": "none"}, "run_times": {"this_property": ["Our DFT code, r²SCAN single point with Bader charges (16 atoms, 864 k-points): 34 s on 16 vCPUs (AMD EPYC)."]}}